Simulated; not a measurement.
{"formula": "FeAm4OS6", "space_group": "P6_3mc", "property": "Bader charges", "method": {"name": "r²SCAN, with Bader's analysis of the density", "program": "our DFT code", "known_error": "In our tests on over 100 crystals, our DFT code's and VASP's mean charges of an element differed by 0.01 e in the median, and by about 0.3 e at most, in perchlorates, where our DFT code's match a calculation with all the electrons."}, "notes": ["A Bader charge is not an oxidation state: in a salt it's usually smaller, and in an alloy it also counts how the atoms share the space.", "Our own script averages the atoms' charges, and gives any maximum of the density on a bond between two like atoms of a non-metal or metalloid to those atoms.", "Electrons between the atoms, as in an electride, count as an atom's unless the density has a maximum there.", "The values leave out spin–orbit coupling.", "The remaining notes are on the crystal's structure and ground state.", "Nearly all the compounds of Am from which the hull is built are copies of like elements' compounds, so a missing competing phase is likelier than usual.", "A partly filled 5f shell has several states in r²SCAN, and a calculation can end in one that is up to 0.1 eV per atom above the lowest, with another gap and another ranking of the magnetic orders. In our tests against measurement, r²SCAN bound trivalent americium too weakly, by about 0.8 eV for each Am atom, and tetravalent by 0.4. So it can make americium divalent where it really isn't.", "The ground state's moments on americium are the spins alone, without the orbital moments that spin–orbit coupling brings. In trivalent americium, the usual kind, the orbital moment cancels the spin, so americium may really have no moment.", "r²SCAN puts the filled 5f levels of americium too high and the empty ones too low, which can close a gap, and then makes its magnetic order unreliable.", "Without a U, r²SCAN can turn an insulating sulfide or selenide with moments into a metal, as r²SCAN did GaV₄S₈ in our tests, though most such metals had no gap in HSE06 either.", "r²SCAN can give a metal moments that are too large, or that the real one lacks, and can choose the wrong order."], "caution": "The crystal's structure or ground state is in some doubt; see the notes after the results.", "values": {"mean_charges_e": {"Fe": 1.17, "Am": 1.77, "O": -1.3, "S": -1.16}, "mean_basin_volumes_Å3": {"Fe": 10.9, "Am": 19.2, "O": 11.7, "S": 24.2}}, "structure": {"cell": {"a": 9.241, "c": 6.609}, "sites": [["Fe", "2a", 0, 0, 0], ["Am", "2b", "1/3", "2/3", 0.2159], ["Am", "6c", 0.1984, 0.8016, 0.6852], ["O", "2b", "1/3", "2/3", 0.5659], ["S", "6c", 0.1207, 0.8793, 0.2887], ["S", "6c", 0.4706, 0.5294, 0.9646]], "relaxed_in": "r²SCAN", "starting_structure": "a guess, made by putting other elements into another crystal's structure, with its cell estimated from like compounds, by learned potentials and a fit to DFT's volumes"}, "ground_state": {"method": "r²SCAN", "program": "our DFT code", "energy_above_hull_meV_per_atom": 77, "magnetic_order": "ferrimagnetic"}, "notes_on_the_results": {"notes": ["The remaining notes are on the crystal's structure and ground state.", "Spin–orbit coupling takes the ground state's density of states at the Fermi level from 0.90 to 1.10 per eV per atom. So large a change may come from a sharp peak, and is then unreliable."]}, "run_times": {"this_property": ["Our DFT code, r²SCAN single point with Bader charges (24 atoms, 216 k-points, spin-polarised): 5.8 min on 16 vCPUs (Intel Xeon)."]}}